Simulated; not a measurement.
{"material": "amorphous SiO₂/largely crystalline HfO₂ with an oxide layer of 75% Sr and 25% Lu", "family": "dipole layers between amorphous silica and largely crystalline hafnia", "design": {"dopant": "Sr", "codopant": "Lu", "share": 25}, "added_cations_1e14_per_cm2": {"Lu": 1.81, "Sr": 5.44}, "method": "Learned potentials made this structure. NEP89 quenched the two films, and PET-MAD relaxed them, and then, with every mass set to 25 u, melted the middle of the stack at 5000 K, held it at 3200 K for 4.5 ps, cooled it to 1400 K in 9 ps and then to 100 K, and relaxed it. r²SCAN at 500 eV (PAW, Γ point, dipole correction) then relaxed it for up to 12 steps, towards 0.12 eV/Å. Atoms tagged 0 stayed where the potentials put them, and those tagged 2 moved as one body. The undoped stacks' and crystalline oxides' values were calculated beforehand in the DFT code, with the same PAW files. A threshold shift is the vacuum step of a blank, which is the same stack with a layer of HfO₂, less this stack's.", "check_against_measurements": "This method missed its check: for six elements, differences between mean shifts were 0.32 V off, where 0.25 was allowed and predicting no change gives 0.44. That supports a large change's direction, and not its size. The other quantities are unchecked. No measured shift was compared for Lu. Measured with Sr alone, in other stacks: the most negative of five caps of unknown dose (Kirsch et al., Applied Physics Letters, 2008), whose shifts were 0.25 to 0.6 V in size (Sivasubramani et al., VLSI Symposium 2007).", "limits": "There is no silicon channel, gate metal or fixed charge, and the layer was put at the interface by hand. The potentials have no explicit long-range electrostatics. PET-MAD's energies favour large dipoles more than r²SCAN's do, so it probably exaggerates differences between layers. The slab's free faces can set its gap. The melt's height is fixed by an assumed volume for each oxide, which the added thickness mostly repeats.", "note": "This is one small glass. Its step scatters from glass to glass by 0.6 to 1.2 V, depending on the layer, so only the mean of many is a prediction. A state's shares are as the DFT code divides it among the atoms, and another division would give other shares.", "zero_of_the_shifts": "The blank only adds HfO₂ to HfO₂, which should shift nothing, yet its vacuum step lies 0.26 ± 0.05 V from that of the stack with no layer, for an unknown cause. So the zero of these shifts is unsure by about that much, and those from the blank were mostly more negative than the measured ones.", "threshold_shift_of_all_cells_V": {"mean": -1.041, "standard_error": 0.085, "cells": 128, "mean_from_the_stack_with_no_layer": -0.776}, "r2SCAN": {"vacuum_step_hafnia_less_silica_eV": -0.232, "slab_gap_eV": 4.194, "highest_filled_state_shares": {"O": 0.93, "Si": 0.03, "Hf": 0.02, "Sr": 0.01, "Lu": 0.01}, "lowest_empty_state_shares": {"O": 0.4, "Si": 0.0, "Hf": 0.6, "Sr": 0.0, "Lu": 0.0}, "threshold_shift_V": -1.185, "largest_force_left_eV_per_angstrom": 0.036, "dopants": {"Lu": {"effective_coordination_number": 5.18, "oxygen_bond_angstrom": 2.209, "share_of_its_oxygens_on_Si": 0.56, "share_of_its_oxygens_on_Hf": 0.44}, "Sr": {"effective_coordination_number": 5.24, "oxygen_bond_angstrom": 2.526, "share_of_its_oxygens_on_Si": 0.65, "share_of_its_oxygens_on_Hf": 0.48}}, "Si_O_Si_bridges": 41, "oxygens_on_one_Si": 15, "O_O_bonds": 0}, "structure_from_the_learned_potentials": {"cell_angstrom": [10.5, 10.5, 29.0], "elements": "O O O O O O Si O O O O O Si Si O O Si O O Si O O Si Si O O O Si O Si Si O O O O O Si O O O Si O O Si Si Si O Si Si Si Si Si O O Si Si O O O O O Si O O Si O O O O O O O Hf O Hf Hf O Hf Hf Hf O Hf O O O O O O O Hf Hf O Hf Hf O O O O Hf O O O Hf O O O O Hf O O O O O Hf O O O Hf Hf Hf O Hf O O O Hf Hf O O O O O O O O O O Hf Hf O O O Hf O Sr Sr Sr O O O Sr O O O Sr O Lu O O Sr Lu", "tags": "11011101000011110100001111110101011001101010001011111001111110011000000121112121222212212121211121221121211211122111211112222122112212222121112211111111111111111", "positions_angstrom": [[0.149, 6.588, 11.689], [9.864, 10.059, 13.19], [5.738, 10.232, 6.214], [3.728, 6.753, 12.866], [9.357, 7.675, 13.798], [4.709, 1.751, 10.375], [6.43, 6.566, 7.442], [1.379, 8.872, 11.662], [1.25, 0.537, 7.327], [0.655, 1.933, 5.207], [3.642, 8.702, 6.652], [6.142, 5.999, 8.964], [8.855, 3.608, 13.439], [4.979, 6.592, 9.938], [10.09, 1.176, 8.904], [7.621, 3.564, 14.493], [0.728, 7.141, 7.843], [2.304, 2.12, 9.241], [9.621, 7.134, 5.296], [8.644, 1.46, 8.181], [10.139, 5.967, 7.6], [3.02, 0.403, 5.534], [3.902, 5.193, 12.334], [8.89, 10.062, 11.919], [3.81, 9.405, 12.455], [8.974, 0.932, 11.15], [7.33, 10.05, 12.544], [5.727, 6.264, 17.412], [0.461, 9.756, 5.101], [4.629, 8.041, 12.476], [0.999, 1.764, 8.364], [4.182, 5.383, 10.686], [2.16, 6.698, 7.191], [0.84, 7.402, 9.448], [8.107, 3.148, 11.993], [4.944, 6.432, 6.728], [1.363, 0.512, 5.71], [8.014, 2.464, 9.317], [9.361, 8.832, 10.91], [7.773, 0.113, 7.955], [3.604, 1.057, 9.514], [8.379, 9.39, 5.785], [4.188, 6.466, 17.968], [7.14, 9.61, 6.842], [4.124, 10.233, 6.591], [3.674, 7.267, 7.363], [5.179, 4.607, 13.127], [10.28, 2.947, 6.191], [0.278, 8.0, 10.9], [6.658, 9.59, 13.992], [9.578, 9.286, 14.596], [8.95, 2.502, 10.708], [2.604, 4.262, 12.379], [0.056, 8.493, 7.248], [9.87, 8.713, 5.795], [2.45, 10.096, 11.796], [2.029, 0.87, 12.628], [0.176, 8.772, 15.717], [9.18, 5.218, 13.23], [7.88, 9.143, 14.96], [10.312, 3.279, 10.577], [9.252, 5.818, 6.244], [8.962, 2.128, 6.729], [5.442, 7.624, 11.103], [10.306, 6.429, 13.32], [9.746, 4.379, 5.6], [3.961, 7.389, 8.958], [6.796, 8.162, 7.505], [7.65, 5.815, 6.65], [4.055, 0.388, 8.085], [0.745, 3.134, 7.507], [2.832, 10.327, 10.242], [5.269, 6.569, 22.368], [6.551, 5.046, 18.139], [3.6, 10.349, 19.787], [0.042, 5.566, 19.331], [5.268, 2.685, 23.842], [6.824, 7.879, 19.792], [3.519, 3.981, 23.472], [0.848, 0.303, 16.531], [1.769, 2.685, 23.844], [7.02, 9.232, 23.469], [0.019, 0.202, 22.083], [7.019, 2.731, 21.887], [6.656, 7.56, 17.774], [5.272, 7.937, 23.84], [5.269, 10.377, 23.894], [5.492, 9.399, 19.77], [3.517, 2.73, 21.887], [1.67, 3.686, 17.188], [3.519, 9.231, 23.469], [1.839, 6.209, 20.235], [7.017, 3.981, 23.472], [0.088, 2.23, 19.59], [8.331, 9.232, 19.771], [2.647, 4.449, 15.588], [3.519, 0.203, 22.08], [1.756, 1.152, 20.256], [8.767, 6.567, 22.37], [0.022, 7.982, 21.883], [10.368, 7.567, 18.797], [8.89, 1.283, 20.291], [0.019, 9.229, 23.471], [1.266, 3.844, 19.352], [3.52, 5.454, 22.083], [5.631, 5.917, 15.844], [5.185, 1.295, 20.247], [1.769, 6.567, 22.367], [7.226, 0.265, 17.711], [9.204, 3.952, 19.586], [3.8, 0.889, 18.068], [8.77, 7.936, 23.841], [8.769, 10.378, 23.899], [7.211, 4.394, 19.931], [2.187, 9.017, 19.649], [2.041, 1.908, 15.923], [0.02, 2.729, 21.89], [7.119, 0.514, 19.577], [0.24, 9.097, 19.881], [4.941, 2.604, 18.61], [0.123, 2.277, 17.538], [5.27, 1.318, 22.369], [3.52, 7.98, 21.885], [1.769, 5.127, 23.895], [5.269, 5.127, 23.896], [4.021, 0.901, 15.784], [1.769, 1.317, 22.371], [8.77, 2.686, 23.844], [2.663, 9.919, 16.007], [5.11, 4.037, 20.113], [8.765, 5.127, 23.898], [7.018, 5.453, 22.082], [3.467, 3.94, 18.168], [7.023, 7.982, 21.884], [1.769, 7.936, 23.838], [7.022, 0.205, 22.082], [1.77, 10.376, 23.897], [3.676, 5.435, 19.651], [0.018, 3.981, 23.474], [0.087, 10.356, 18.352], [5.336, 6.548, 20.312], [8.385, 6.309, 20.183], [8.771, 1.318, 22.373], [0.017, 5.453, 22.084], [8.672, 8.899, 17.313], [7.14, 6.177, 14.033], [1.968, 7.107, 16.1], [10.214, 2.887, 13.838], [5.268, 2.47, 16.58], [5.671, 0.155, 14.654], [8.093, 2.174, 16.503], [1.054, 6.184, 14.2], [5.807, 8.226, 13.599], [6.979, 2.588, 18.911], [1.504, 4.671, 10.214], [9.616, 0.356, 15.545], [1.839, 2.688, 13.717], [0.571, 5.36, 17.4], [3.994, 2.216, 14.238], [5.755, 2.062, 12.425], [4.646, 4.052, 15.249]]}, "structure_after_r2SCAN": {"cell_angstrom": [10.5, 10.5, 29.0], "elements": "O O O O O O Si O O O O O Si Si O O Si O O Si O O Si Si O O O Si O Si Si O O O O O Si O O O Si O O Si Si Si O Si Si Si Si Si O O Si Si O O O O O Si O O Si O O O O O O O Hf O Hf Hf O Hf Hf Hf O Hf O O O O O O O Hf Hf O Hf Hf O O O O Hf O O O Hf O O O O Hf O O O O O Hf O O O Hf Hf Hf O Hf O O O Hf Hf O O O O O O O O O O Hf Hf O O O Hf O Sr Sr Sr O O O Sr O O O Sr O Lu O O Sr Lu", "tags": "11011101000011110100001111110101011001101010001011111001111110011000000121112121222212212121211121221121211211122111211112222122112212222121112211111111111111111", "positions_angstrom": [[0.253, 6.311, 11.646], [9.881, 9.748, 13.149], [5.738, 10.232, 6.214], [3.733, 6.502, 12.872], [9.46, 7.322, 13.71], [4.69, 1.655, 10.399], [6.43, 6.566, 7.442], [1.421, 8.649, 11.661], [1.25, 0.537, 7.327], [0.655, 1.933, 5.207], [3.642, 8.702, 6.652], [6.142, 5.999, 8.964], [8.902, 3.277, 13.502], [4.942, 6.52, 9.925], [10.093, 1.15, 8.872], [7.653, 3.264, 14.539], [0.728, 7.141, 7.843], [2.299, 2.051, 9.26], [9.621, 7.134, 5.296], [8.644, 1.46, 8.181], [10.139, 5.967, 7.6], [3.02, 0.403, 5.534], [3.954, 4.956, 12.29], [8.91, 9.771, 11.881], [3.809, 9.196, 12.479], [8.991, 0.62, 11.06], [7.361, 9.721, 12.512], [5.914, 5.704, 17.382], [0.461, 9.756, 5.101], [4.611, 7.817, 12.514], [0.999, 1.764, 8.364], [4.166, 5.27, 10.635], [2.16, 6.698, 7.191], [0.878, 7.295, 9.441], [8.167, 2.754, 12.081], [4.944, 6.432, 6.728], [1.363, 0.512, 5.71], [8.037, 2.378, 9.386], [9.373, 8.527, 10.894], [7.773, 0.113, 7.955], [3.583, 0.968, 9.542], [8.379, 9.39, 5.785], [4.386, 5.896, 17.964], [7.14, 9.61, 6.842], [4.124, 10.233, 6.591], [3.674, 7.267, 7.363], [5.238, 4.349, 13.056], [10.28, 2.947, 6.191], [0.32, 7.768, 10.92], [6.744, 9.244, 13.978], [9.665, 8.906, 14.534], [9.009, 2.232, 10.754], [2.682, 3.993, 12.322], [0.056, 8.493, 7.248], [9.87, 8.713, 5.795], [2.46, 9.901, 11.8], [2.001, 0.652, 12.638], [0.31, 8.327, 15.59], [9.206, 4.87, 13.138], [7.961, 8.71, 14.896], [10.364, 3.034, 10.669], [9.252, 5.818, 6.244], [8.962, 2.128, 6.729], [5.422, 7.49, 11.124], [10.363, 6.044, 13.26], [9.746, 4.379, 5.6], [3.961, 7.389, 8.958], [6.796, 8.162, 7.505], [7.65, 5.815, 6.65], [4.055, 0.388, 8.085], [0.745, 3.134, 7.507], [2.838, 10.209, 10.25], [5.485, 5.879, 22.314], [6.714, 4.433, 18.051], [3.785, 9.734, 19.719], [0.203, 4.965, 19.323], [5.484, 1.995, 23.787], [7.029, 7.284, 19.757], [3.734, 3.291, 23.417], [0.98, -0.204, 16.458], [1.985, 1.995, 23.79], [7.236, 8.542, 23.415], [0.235, -0.488, 22.029], [7.234, 2.041, 21.833], [6.884, 6.962, 17.745], [5.487, 7.247, 23.785], [5.484, 9.687, 23.839], [5.695, 8.78, 19.718], [3.733, 2.04, 21.832], [1.82, 3.136, 17.181], [3.735, 8.541, 23.415], [2.039, 5.564, 20.186], [7.232, 3.291, 23.417], [0.27, 1.616, 19.562], [8.534, 8.616, 19.713], [2.792, 3.966, 15.562], [3.735, -0.487, 22.025], [1.95, 0.5, 20.204], [8.983, 5.877, 22.315], [0.238, 7.292, 21.828], [10.566, 6.964, 18.774], [9.103, 0.619, 20.237], [0.235, 8.539, 23.416], [1.428, 3.234, 19.308], [3.736, 4.764, 22.028], [5.77, 5.469, 15.798], [5.373, 0.662, 20.187], [1.984, 5.877, 22.313], [7.427, -0.334, 17.656], [9.384, 3.314, 19.563], [3.954, 0.317, 18.008], [8.985, 7.246, 23.786], [8.984, 9.688, 23.844], [7.387, 3.802, 19.872], [2.389, 8.389, 19.636], [2.164, 1.436, 15.857], [0.236, 2.039, 21.835], [7.31, -0.093, 19.516], [0.438, 8.507, 19.84], [5.11, 2.008, 18.572], [0.301, 1.682, 17.512], [5.486, 0.628, 22.314], [3.736, 7.29, 21.83], [1.984, 4.437, 23.84], [5.484, 4.437, 23.842], [4.1, 0.471, 15.722], [1.985, 0.627, 22.317], [8.986, 1.996, 23.79], [2.802, 9.442, 15.911], [5.306, 3.405, 20.076], [8.981, 4.437, 23.843], [7.233, 4.763, 22.027], [3.628, 3.362, 18.148], [7.238, 7.292, 21.829], [1.984, 7.245, 23.784], [7.237, -0.485, 22.027], [1.986, 9.686, 23.842], [3.884, 4.826, 19.618], [0.234, 3.291, 23.419], [0.306, 9.717, 18.267], [5.606, 5.875, 20.26], [8.604, 5.667, 20.128], [8.987, 0.628, 22.318], [0.232, 4.763, 22.029], [8.866, 8.305, 17.257], [7.177, 5.861, 13.961], [2.064, 6.57, 16.036], [10.258, 2.579, 13.955], [5.396, 1.973, 16.532], [5.817, -0.155, 14.642], [8.179, 1.675, 16.474], [1.082, 5.668, 14.14], [5.803, 7.931, 13.627], [7.151, 1.982, 18.857], [1.513, 4.497, 10.246], [9.706, -0.113, 15.524], [1.928, 2.473, 13.759], [0.694, 4.77, 17.373], [4.093, 1.836, 14.17], [5.818, 1.726, 12.406], [4.827, 3.597, 15.207]]}, "run_times": ["melt and quench of 2 cells with the learned potential PET-MAD, 64 runs (161 atoms): 2,335 to 5,266 s each on 4 vCPUs (AMD EPYC, Intel Xeon).", "r²SCAN relaxation, 128 runs (161 atoms): 110 to 1,275 s each on 16 vCPUs (AMD EPYC, Intel Xeon).", "HSE06 single point, 4 runs (161 atoms): 382 to 676 s each on 16 vCPUs (AMD EPYC)."]}